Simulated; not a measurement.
{"material": "amorphous SiO₂/largely crystalline HfO₂ with an oxide layer of 75% Tm and 25% In", "family": "dipole layers between amorphous silica and largely crystalline hafnia", "design": {"dopant": "Tm", "codopant": "In", "share": 25}, "added_cations_1e14_per_cm2": {"In": 1.81, "Tm": 5.44}, "method": "Learned potentials made this structure. NEP89 quenched the two films, and PET-MAD relaxed them, and then, with every mass set to 25 u, melted the middle of the stack at 5000 K, held it at 3200 K for 4.5 ps, cooled it to 1400 K in 9 ps and then to 100 K, and relaxed it. r²SCAN in our DFT code at 500 eV (PAW, Γ point, dipole correction) then relaxed it for up to 12 steps, towards 0.12 eV/Å. Atoms tagged 0 stayed where the potentials put them, and those tagged 2 moved as one body. The undoped stacks' and crystalline oxides' values were calculated beforehand in our DFT code, with the same PAW files. A threshold shift is the vacuum step of a blank, which is the same stack with a layer of HfO₂, less this stack's. The learned potential is poor for open 4f shells, so it melted Lu in place of Tm, and only the DFT relaxation tells the two apart. There Tm is trivalent, with its 4f electrons held in the core, so their levels are left out of the gap.", "check_against_measurements": "This method missed its check: for six elements, differences between mean shifts were 0.32 V off, where 0.25 was allowed and predicting no change gives 0.44. That supports a large change's direction, and not its size. The other quantities are unchecked. No measured shift was compared for In. No measured shift was compared for Tm.", "limits": "There is no silicon channel, gate metal or fixed charge, and the layer was put at the interface by hand. The potentials have no explicit long-range electrostatics. PET-MAD's energies favour large dipoles more than r²SCAN's do, so it probably exaggerates differences between layers. The slab's free faces can set its gap. The melt's height is fixed by an assumed volume for each oxide, which the added thickness mostly repeats.", "note": "This is one small glass. Its step scatters from glass to glass by 0.6 to 1.2 V, depending on the layer, so only the mean of many is a prediction. A state's shares are as our DFT code divides it among the atoms, and another division would give other shares.", "caution": "Some of these results are doubtful; see the notes after them.", "zero_of_the_shifts": "The blank only adds HfO₂ to HfO₂, which should shift nothing, yet its vacuum step lies 0.26 ± 0.05 V from that of the stack with no layer, for an unknown cause. So the zero of these shifts is unsure by about that much, and those from the blank were mostly more negative than the measured ones. This layer's mean shift is negative from the blank and positive from the stack with no layer, so the calculation doesn't show which way it moves a threshold.", "threshold_shift_of_all_cells_V": {"mean": -0.171, "standard_error": 0.075, "cells": 128, "mean_from_the_stack_with_no_layer": 0.094}, "r2SCAN": {"vacuum_step_hafnia_less_silica_eV": -3.384, "slab_gap_eV": 2.631, "highest_filled_state_shares": {"O": 0.95, "Si": 0.03, "Hf": 0.0, "Tm": 0.02, "In": 0.0}, "lowest_empty_state_shares": {"O": 0.43, "Si": 0.0, "Hf": 0.53, "Tm": 0.01, "In": 0.03}, "threshold_shift_V": 2.019, "largest_force_left_eV_per_angstrom": 0.239, "dopants": {"In": {"effective_coordination_number": 4.95, "oxygen_bond_angstrom": 2.164, "share_of_its_oxygens_on_Si": 0.4, "share_of_its_oxygens_on_Hf": 0.5}, "Tm": {"effective_coordination_number": 4.93, "oxygen_bond_angstrom": 2.192, "share_of_its_oxygens_on_Si": 0.57, "share_of_its_oxygens_on_Hf": 0.43}}, "Si_O_Si_bridges": 40, "oxygens_on_one_Si": 16, "O_O_bonds": 0}, "structure_from_the_learned_potentials": {"cell_angstrom": [10.5, 10.5, 29.0], "elements": "O O O O O Si Si O Si Si Si Si O O O O O O Si O O O Si O Si Si O Si Si O O O O O O Si O O O O Si O O O O Si Si Si O O O Si Si Si O O O O O O O Si O O O Si O O Si Si O O Hf O O O Hf Hf O O O O Hf O O Hf O O Hf O Hf O O O Hf O O O O O Hf Hf O O O O O O O Hf O O O O O O O Hf Hf Hf Hf O O O O O Hf O O Hf Hf O O Hf Hf O O Hf Hf O Hf Hf O O Tm O In O Tm O O O Tm O O Tm O Tm O O Tm In O O", "tags": "00011101110100101100001110110011101000110001010010101100001001111000111112211211212111211122221112222112222221121112112221112222221211211211122111111111111111111111", "positions_angstrom": [[0.65, 7.372, 8.58], [7.923, 1.244, 8.808], [8.606, 9.774, 5.796], [4.527, 5.672, 15.287], [3.115, 0.205, 10.725], [7.869, 6.859, 10.014], [7.054, 9.508, 6.238], [6.664, 7.54, 10.842], [8.023, 2.865, 9.192], [5.456, 3.796, 11.023], [3.577, 5.791, 7.17], [2.375, 9.978, 14.228], [9.646, 9.429, 8.103], [1.666, 3.479, 5.244], [9.06, 8.004, 10.118], [0.365, 2.667, 7.342], [10.133, 3.386, 12.602], [1.551, 5.088, 10.893], [6.63, 6.561, 6.974], [2.725, 1.775, 6.865], [2.504, 6.864, 6.571], [7.392, 6.573, 8.418], [2.009, 2.27, 15.182], [0.93, 1.55, 11.098], [6.474, 3.732, 13.953], [6.426, 0.661, 8.546], [5.589, 0.399, 9.889], [9.988, 2.214, 11.427], [10.016, 9.482, 6.535], [9.395, 3.806, 5.471], [9.34, 2.93, 10.12], [8.603, 5.627, 10.754], [5.099, 0.195, 12.399], [0.58, 0.2, 6.352], [2.567, 3.799, 14.982], [1.262, 1.297, 7.355], [8.175, 3.65, 7.784], [7.003, 2.709, 5.544], [6.655, 3.394, 9.968], [3.083, 7.148, 10.981], [0.353, 3.848, 6.195], [1.536, 0.612, 8.783], [5.041, 6.431, 7.262], [4.543, 2.455, 11.225], [3.737, 4.37, 6.425], [2.92, 7.598, 12.542], [5.783, 1.675, 5.854], [3.136, 2.977, 5.86], [9.683, 6.552, 13.901], [4.432, 2.27, 5.127], [2.031, 1.106, 13.998], [7.929, 3.869, 6.197], [2.917, 5.617, 10.261], [1.558, 0.286, 10.334], [6.676, 9.743, 7.811], [6.801, 7.912, 6.068], [5.627, 1.62, 7.488], [6.175, 0.134, 5.412], [1.223, 9.329, 15.183], [0.434, 5.36, 6.812], [0.163, 8.031, 6.118], [10.303, 8.566, 9.309], [0.724, 9.387, 10.384], [6.099, 4.238, 12.459], [4.462, 7.661, 13.183], [0.928, 6.899, 7.024], [2.892, 5.455, 8.602], [7.207, 5.324, 6.087], [4.542, 0.862, 11.039], [4.056, 4.216, 15.637], [4.389, 4.916, 10.587], [2.374, 9.155, 12.817], [7.673, 9.678, 15.892], [1.476, 10.477, 21.86], [10.22, 8.082, 23.871], [6.434, 3.554, 19.364], [6.576, 7.389, 18.343], [3.224, 1.393, 22.344], [1.922, 6.675, 13.41], [10.434, 9.291, 18.998], [6.725, 0.023, 23.815], [3.069, 1.648, 16.217], [10.222, 6.642, 22.347], [2.83, 7.63, 16.549], [10.098, 4.632, 19.502], [8.117, 4.746, 19.406], [4.972, 7.756, 22.057], [3.304, 6.29, 20.291], [1.358, 10.47, 19.772], [6.495, 0.841, 16.337], [4.973, 9.23, 23.446], [8.484, 5.228, 21.861], [3.223, 0.024, 23.817], [8.47, 7.754, 22.059], [3.117, 2.275, 18.169], [3.153, 1.142, 20.178], [8.47, 3.176, 17.874], [6.719, 8.082, 23.873], [4.972, 2.508, 22.054], [6.724, 5.272, 23.816], [4.973, 3.979, 23.444], [1.619, 4.955, 19.696], [6.697, 6.131, 20.167], [10.226, 5.273, 23.821], [3.223, 5.274, 23.818], [3.224, 8.084, 23.871], [8.484, 10.476, 21.861], [1.475, 5.226, 21.862], [10.225, 0.022, 23.818], [10.304, 3.754, 17.189], [7.632, 8.543, 19.5], [8.473, 2.505, 22.058], [3.314, 3.725, 19.791], [6.532, 7.836, 16.284], [7.445, 4.658, 14.812], [1.472, 7.755, 22.06], [7.918, 5.903, 17.822], [3.209, 7.515, 18.488], [3.221, 6.644, 22.346], [6.72, 6.643, 22.347], [1.473, 9.229, 23.446], [1.525, 3.628, 18.088], [4.18, 3.794, 17.21], [4.852, 6.249, 18.276], [4.978, 10.48, 21.86], [10.225, 2.832, 23.868], [8.473, 9.228, 23.446], [6.721, 2.834, 23.87], [1.476, 2.505, 22.057], [1.475, 3.978, 23.446], [8.701, 10.132, 19.757], [3.225, 2.833, 23.87], [8.428, 0.331, 17.898], [4.907, 4.899, 19.758], [6.722, 1.395, 22.345], [1.478, 6.514, 18.588], [2.933, 9.146, 19.676], [8.476, 3.978, 23.445], [4.755, 10.344, 19.734], [6.805, 0.79, 19.992], [6.922, 1.772, 18.115], [10.224, 1.392, 22.344], [4.974, 5.229, 21.86], [4.907, 1.28, 18.352], [0.046, 10.059, 16.824], [9.228, 8.306, 16.284], [8.406, 6.323, 15.592], [6.732, 9.597, 14.183], [10.274, 5.459, 12.032], [7.099, 2.227, 13.875], [10.19, 1.082, 20.309], [9.117, 1.089, 12.169], [0.844, 7.089, 15.166], [10.293, 5.417, 16.277], [9.212, 0.295, 15.332], [6.044, 8.767, 12.326], [5.093, 8.834, 18.485], [5.327, 0.924, 14.51], [0.419, 2.465, 15.667], [3.868, 9.82, 14.896], [9.16, 1.936, 14.031], [4.534, 7.717, 15.342], [5.074, 3.227, 14.74], [1.482, 0.864, 18.028]]}, "structure_after_r2SCAN": {"cell_angstrom": [10.5, 10.5, 29.0], "elements": "O O O O O Si Si O Si Si Si Si O O O O O O Si O O O Si O Si Si O Si Si O O O O O O Si O O O O Si O O O O Si Si Si O O O Si Si Si O O O O O O O Si O O O Si O O Si Si O O Hf O O O Hf Hf O O O O Hf O O Hf O O Hf O Hf O O O Hf O O O O O Hf Hf O O O O O O O Hf O O O O O O O Hf Hf Hf Hf O O O O O Hf O O Hf Hf O O Hf Hf O O Hf Hf O Hf Hf O O Tm O In O Tm O O O Tm O O Tm O Tm O O Tm In O O", "tags": "00011101110100101100001110110011101000110001010010101100001001111000111112211211212111211122221112222112222221121112112221112222221211211211122111111111111111111111", "positions_angstrom": [[0.65, 7.372, 8.58], [7.923, 1.244, 8.808], [8.606, 9.774, 5.796], [4.412, 4.895, 15.43], [3.083, -0.033, 10.668], [7.923, 6.694, 9.967], [7.054, 9.508, 6.238], [6.676, 7.125, 10.883], [8.053, 2.845, 9.193], [5.431, 3.503, 11.074], [3.577, 5.791, 7.17], [2.195, 9.333, 14.129], [9.646, 9.429, 8.103], [1.666, 3.479, 5.244], [9.01, 7.918, 10.11], [0.365, 2.667, 7.342], [9.977, 2.963, 12.662], [1.593, 4.658, 10.802], [6.63, 6.561, 6.974], [2.725, 1.775, 6.865], [2.504, 6.864, 6.571], [7.392, 6.573, 8.418], [1.812, 1.566, 15.085], [0.942, 1.383, 11.148], [6.286, 2.97, 13.919], [6.426, 0.661, 8.546], [5.579, 0.288, 9.851], [9.937, 1.922, 11.378], [10.016, 9.482, 6.535], [9.395, 3.806, 5.471], [9.388, 2.821, 10.132], [8.703, 5.413, 10.519], [4.955, -0.296, 12.302], [0.58, 0.2, 6.352], [2.405, 3.091, 15.019], [1.262, 1.297, 7.355], [8.175, 3.65, 7.784], [7.003, 2.709, 5.544], [6.68, 3.246, 10.05], [3.041, 6.805, 10.925], [0.353, 3.848, 6.195], [1.536, 0.612, 8.783], [5.041, 6.431, 7.262], [4.542, 2.153, 11.326], [3.737, 4.37, 6.425], [2.648, 7.014, 12.483], [5.783, 1.675, 5.854], [3.136, 2.977, 5.86], [9.396, 5.888, 13.745], [4.432, 2.27, 5.127], [1.93, 0.465, 13.859], [7.929, 3.869, 6.197], [2.919, 5.286, 10.207], [1.538, 0.163, 10.294], [6.676, 9.743, 7.811], [6.801, 7.912, 6.068], [5.627, 1.62, 7.488], [6.175, 0.134, 5.412], [0.998, 8.689, 15.008], [0.434, 5.36, 6.812], [0.163, 8.031, 6.118], [10.241, 8.515, 9.297], [0.672, 9.306, 10.371], [5.983, 3.851, 12.595], [4.126, 6.831, 13.213], [0.928, 6.899, 7.024], [2.892, 5.455, 8.602], [7.207, 5.324, 6.087], [4.517, 0.581, 11.016], [3.893, 3.437, 15.707], [4.382, 4.604, 10.572], [2.256, 8.594, 12.689], [7.463, 8.842, 15.624], [1.196, 9.116, 21.649], [9.94, 6.722, 23.659], [6.194, 2.406, 19.202], [6.36, 6.292, 18.121], [2.944, 0.033, 22.132], [1.502, 6.137, 13.178], [10.181, 8.163, 18.682], [6.445, -1.337, 23.603], [2.851, 0.864, 16.098], [9.942, 5.281, 22.135], [2.546, 6.828, 16.353], [9.845, 3.789, 19.393], [7.86, 3.646, 19.277], [4.692, 6.396, 21.845], [3.026, 5.081, 20.075], [1.127, 9.219, 19.545], [6.285, -0.009, 16.172], [4.693, 7.869, 23.234], [8.204, 3.868, 21.649], [2.943, -1.336, 23.605], [8.19, 6.394, 21.847], [2.842, 1.17, 18.088], [2.895, -0.09, 19.999], [8.324, 2.108, 17.794], [6.439, 6.722, 23.662], [4.692, 1.147, 21.842], [6.444, 3.912, 23.604], [4.693, 2.619, 23.232], [1.384, 3.817, 19.5], [6.386, 4.941, 19.98], [9.946, 3.913, 23.609], [2.943, 3.914, 23.607], [2.944, 6.724, 23.659], [8.204, 9.116, 21.649], [1.195, 3.866, 21.65], [9.945, -1.338, 23.607], [10.018, 2.984, 17.023], [7.358, 7.36, 19.387], [8.193, 1.145, 21.847], [3.024, 2.527, 19.685], [6.467, 6.872, 16.097], [7.468, 3.577, 14.838], [1.192, 6.394, 21.848], [7.709, 4.816, 17.68], [2.951, 6.396, 18.226], [2.941, 5.284, 22.134], [6.44, 5.283, 22.135], [1.193, 7.869, 23.234], [1.163, 2.469, 17.969], [3.963, 2.91, 17.287], [4.63, 5.246, 18.123], [4.698, 9.12, 21.648], [9.945, 1.472, 23.656], [8.193, 7.868, 23.234], [6.441, 1.473, 23.658], [1.196, 1.144, 21.845], [1.195, 2.618, 23.234], [8.459, 8.933, 19.513], [2.945, 1.472, 23.658], [8.147, -0.758, 17.709], [4.619, 3.718, 19.431], [6.442, 0.035, 22.133], [1.338, 5.264, 18.219], [2.724, 7.936, 19.498], [8.196, 2.618, 23.233], [4.54, 9.193, 19.496], [6.552, -0.396, 19.829], [6.698, 0.72, 17.99], [9.944, 0.031, 22.132], [4.694, 3.869, 21.648], [4.662, 0.216, 18.203], [-0.25, 9.363, 16.584], [9.105, 7.555, 16.0], [8.164, 5.479, 15.358], [6.343, 8.748, 14.042], [10.246, 4.988, 11.883], [6.771, 1.459, 13.597], [9.946, -0.18, 20.109], [9.034, 0.725, 11.939], [0.498, 6.441, 15.057], [10.056, 4.635, 16.078], [8.885, -0.4, 15.085], [5.516, 8.113, 12.156], [4.888, 7.793, 18.156], [5.062, 0.214, 14.412], [0.209, 1.68, 15.538], [3.654, 9.083, 14.827], [8.878, 1.379, 13.865], [4.345, 6.968, 15.275], [4.925, 2.494, 14.788], [1.329, -0.258, 17.875]]}, "notes_on_the_results": {"known_limit": "Where our DFT code holds a lanthanide's 4f shell in the core, it uses pslibrary's PAW files with an added f projector. That projector was set by agreement with VASP, so a repeat in VASP isn't wholly independent. "}, "run_times": ["melt and quench of 2 cells with the learned potential PET-MAD, 64 runs (164 atoms): 2,062 to 6,628 s each on 4 vCPUs (AMD EPYC, Intel Xeon).", "r²SCAN relaxation in our DFT code, 128 runs (164 atoms): 166 to 1,168 s each on 16 vCPUs (AMD EPYC, Intel Xeon).", "HSE06 single point in our DFT code, 4 runs (164 atoms): 522 to 1,091 s each on 16 vCPUs (AMD EPYC, Intel Xeon)."]}